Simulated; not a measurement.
{"property": "formation energy and charge levels of a defect in a 2D semiconductor or insulator", "host": "monolayer SnS (puckered)", "formula": "SnS", "defect": "Sb on a site of S", "symbol": "Sb_S", "series": ["Atoms on a site of S, in monolayer SnS, with what is put in changing", "Monolayers with Sb on the site of an anion, with the host changing"], "method": "Plane-wave PAW DFT in our DFT code, on a free-standing monolayer that repeats only in its plane, with no symmetry and no vibrations. r²SCAN+rVV10 made 88 rough relaxations in a cell of 48 sites at one k-point, from different sites, remade bonds, random moves and net spins, and from the lowest neutral shapes among 120 relaxations in a learned potential. The search had no starts from the learned potential PET-MAD. In 3,051 other cases its starts gave a neutral form over 0.1 eV (4% of a typical gap) below the other first starts' in 1.0%, and such a form of another defect in 2.4%. That test covered only neutral states. r²SCAN+rVV10 relaxed the lowest few at each charge in the main cell of 100 sites at Γ, and HSE06, which has no dispersion here, relaxed the lowest few of those, and each charge's shape at the next. r²SCAN+rVV10 also tried HSE06's lowest. rev-vdW-DF2 relaxed only r²SCAN+rVV10's lowest, or failing that HSE06's. Each of these three functionals has its own lattice, which is held. Forces were brought under 0.025 eV/Å. The charges from −2 to +2 were tried. The screened hybrid is a single point on HSE06's structure. It is r²SCAN with a share of exact exchange that follows the sheet's calculated screening, from 10% at short range to 100% at long range. Spin–orbit coupling is only in the values that name it, which are single points with any moment along the normal. Each listed charge's lowest state in the main cell was tested by our DFT code's search for lower electronic states. A charged cell is corrected to a lone defect by our own form of the dielectric-slab correction (after Komsa and others, Phys. Rev. X 4, 031044), with r²SCAN+rVV10's static polarisabilities and the far atoms' potentials.", "lab_check_and_known_error": "This kind missed its lab check for levels, sites and ionisation energies, and passed it for the type of doping. The levels were measured by tunnelling in Mo and W dichalcogenides on substrates, while these sheets are free, and are themselves uncertain by 0.1 to 0.35 eV. With spin–orbit shifts added, HSE06's one-electron levels missed 21 measured depths by 0.30 eV on average (14% of the gap, against a mark of 10%), mostly by being shallower, and ordered 87% of clearly different pairs rightly. Its charge transition levels missed 12 by 0.29 eV (15%), the screened hybrid's by 0.27 (14%), and both ordered only 55% rightly. HSE06 had the measured type of doping in 24 of 26 cases, and the site, shape or spin in 10 of 14, some of them measured on thicker crystals, and two hosts' ionisation energies missed by 3% on average. Before doubtful measurements were set aside those were 25 of 29, 10 of 15 and, for three hosts, 6%. No formation energy was checked against a measurement. In r²SCAN+rVV10, and mostly in Mo and W dichalcogenides, a cell about twice as large moved formation energies and levels by 0.02 eV on average (under 1% of the mean energy or gap), though a shallow carrier's can move by 0.2. In that functional VASP repeated 49 formation energies to 0.02 eV on average (0.7% of their mean size), and 99 levels to under 0.01 eV (0.3% of the gap). In 59 cases from across this kind, a search with three times the starts found an HSE06 state that was over 0.1 eV lower (4% of a typical gap) at 10 of 195 charges, by up to 0.85 eV, though at none in a Mo or W dichalcogenide.", "definitions": "A defect counts as named while its guests stay near their sites and no other atom leaves its own by most of a bond. Other defects of the same atoms, such as swaps, weren't searched in full. Charge transition levels are thermodynamic, between the lowest shapes and spins found at each charge, and include the weakly screened energy of charging a sheet in vacuum. Of the band gaps, only the screened hybrid's and G₀W₀'s have that energy too, so a level just beyond another method's edge (a negative depth) can be inside a free sheet's gap. The screened hybrid's depths can be a few tenths of an eV too large, as its gap is mostly wider than G₀W₀'s and lacks spin–orbit coupling. A substrate or a dielectric would narrow the gap, and make donors and acceptors shallower. A carrier spreads over the cell if its mean weight on the outer half of the atoms is over 60% of that on all. A charge that is only such a carrier isn't counted, and a method that doesn't hold a charge has no value for its levels. A defect that is positive at mid-gap acts as a donor, and one that is negative as an acceptor, while a neutral one may still be a deep trap. There two charges are given where a level lies within 0.1 eV, and a neutral defect's spread carrier counts as given up. The screening length is 2π times the in-plane polarisability. One-electron levels are Kohn–Sham eigenvalues above that method's valence band, aligned by the far atoms with no charge correction. They're among the ten bands on either side of the last filled one, less those that spread over the cell. Without spin or spin–orbit coupling each holds two electrons. HSE06's solid reservoirs have r²SCAN+rVV10's cells, which are scaled to its own minimum unless they hold layers, chains or molecules. In a limit that is rich in one of the host's elements, the monolayer sets the other's, and no further compound is considered. A method in which the monolayer is unstable against its elements has no such limits. Heights count from the bent sheet, and nearest atoms are in Å from the defect's middle, with z along the normal. Moments are Hirshfeld's. A small v is a vacancy.", "notes": ["Sb_S(+2) fits the model of its charge poorly, so its correction is less sure.", "At the charge -2, r²SCAN+rVV10 didn't hold a further electron at the defect.", "In HSE06 and the screened hybrid the charge +2 is stable over less than 0.15 eV, which is within the method's error."], "host_values": {"lattice_constants_Å": {"HSE06": [3.965, 4.439], "r²SCAN+rVV10": [3.959, 4.353], "rev-vdW-DF2": [4.053, 4.243]}, "bonds_in_HSE06_Å": {"Sn–S": [2.57, 2.66]}, "band_gap_eV": {"HSE06": 2.23, "screened hybrid": 3.08, "r²SCAN+rVV10": 1.87, "rev-vdW-DF2": 1.51, "r²SCAN+rVV10 with spin–orbit coupling": 1.79, "G₀W₀ from r²SCAN, on HSE06's structure": 3.07}, "valence_band_from_the_vacuum_eV": {"HSE06": -5.21, "screened hybrid": -5.67, "r²SCAN+rVV10": -4.95, "rev-vdW-DF2": -4.79, "r²SCAN+rVV10 with spin–orbit coupling": -4.96}, "static_screening_length_in_r²SCAN+rVV10_Å": 79.6, "carriers_trapped_by_the_perfect_sheet": {"about": "In the same cells and methods, the sheet with no defect was searched for a pair of holes or of electrons that traps itself, from joined atoms and broken bonds, and in HSE06 for a single carrier, from a few distortions. A positive depth means that they are lower trapped than in the band, and a negative one that the state is metastable. No barrier to trapping was calculated, and none of this was checked against a measurement.", "states": [{"carriers": "an electron", "structure_in_HSE06": "Of the host's atoms, these have drawn together: S–Sn from 3.37 to 2.67 Å. Of the host's atoms, these have drawn apart: S–Sn from 2.66 to 3.12 Å, S–Sn from 2.66 to 3.15 Å and S–Sn from 2.66 to 3.26 Å. The sheet bends by 0.3 Å across the cell. The largest moment is 0.31 μB, on Sn.", "transition": "(0/-1)", "below_the_conduction_band_eV": {"HSE06": -0.44, "screened hybrid": -0.01}}, {"carriers": "two electrons", "structure_in_HSE06": "Of the host's atoms, these have drawn together: S–Sn from 3.37 to 2.61 Å, S–Sn from 3.37 to 2.69 Å, S–Sn from 3.37 to 2.75 Å and Sn–Sn from 4.16 to 3.01 Å. Of the host's atoms, these have drawn apart: S–Sn from 2.66 to 3.18 Å, S–Sn from 2.66 to 3.24 Å and S–Sn from 2.66 to 3.52 Å. The sheet bends by 0.4 Å across the cell.", "transition": "(0/-2)", "below_the_conduction_band_eV": {"HSE06": -0.16, "screened hybrid": 0.28, "r²SCAN+rVV10": -0.3}}, {"carriers": "a hole", "structure_in_HSE06": "No bond is made or broken. The sheet bends by 0.2 Å across the cell. The largest moment is 0.32 μB, on Sn.", "transition": "(+1/0)", "above_the_valence_band_eV": {"HSE06": -0.15, "screened hybrid": 0.23}}, {"carriers": "two holes", "structure_in_HSE06": "Of the host's atoms, these have drawn together: S–Sn from 3.37 to 2.60 Å (×2). Of the host's atoms, these have drawn apart: S–Sn from 2.66 to 3.47 Å (×2). The sheet bends by 0.5 Å across the cell.", "transition": "(+2/0)", "above_the_valence_band_eV": {"HSE06": -0.08, "screened hybrid": 0.26, "r²SCAN+rVV10": -0.36}}]}, "formation_energy_eV_per_formula_unit": {"HSE06": -0.82, "r²SCAN+rVV10": -0.77, "rev-vdW-DF2": -0.83}}, "formation_energy_when_neutral_eV": {"from solid Sb (R-3m) and α-S": {"HSE06": 2.12, "r²SCAN+rVV10": 2.2, "rev-vdW-DF2": 2.18}, "on the two limits": "They are lower bounds, since a guest's own compounds with the host's elements may form first, which can raise them by several eV.", "Sn-rich, with Sb from solid Sb (R-3m)": {"HSE06": 1.3, "r²SCAN+rVV10": 1.43, "rev-vdW-DF2": 1.35}, "S-rich, with Sb from solid Sb (R-3m)": {"HSE06": 2.12, "r²SCAN+rVV10": 2.2, "rev-vdW-DF2": 2.18}}, "charge_with_the_Fermi_level_at_mid_gap": {"HSE06": "-1", "screened hybrid": "-1", "r²SCAN+rVV10": "-1", "rev-vdW-DF2": "-1"}, "charges_stable_within_the_gap": {"HSE06": [2, 1, 0, -1], "screened hybrid": [2, 1, 0, -1]}, "charge_transition_levels": [{"transition": "(+2/+1)", "from_the_vacuum_eV": {"HSE06": -5.18, "screened hybrid": -5.24, "r²SCAN+rVV10": -5.13, "rev-vdW-DF2": -5.05, "r²SCAN+rVV10 with spin–orbit coupling": -5.14}, "above_the_valence_band_eV": {"HSE06": 0.03, "screened hybrid": 0.43, "r²SCAN+rVV10": -0.17, "rev-vdW-DF2": -0.25, "r²SCAN+rVV10 with spin–orbit coupling": -0.18}, "below_the_conduction_band_eV": {"HSE06": 2.2, "screened hybrid": 2.65, "r²SCAN+rVV10": 2.04, "rev-vdW-DF2": 1.76, "r²SCAN+rVV10 with spin–orbit coupling": 1.96}, "notes_on_the_results": {"caution": ["In HSE06 and the screened hybrid the perfect sheet's own level for trapped holes is deeper than this one or within 0.2 eV of it, so in this step the defect holds them little better, if at all."]}}, {"transition": "(+1/0)", "from_the_vacuum_eV": {"HSE06": -4.45, "screened hybrid": -4.65, "r²SCAN+rVV10": -4.57, "rev-vdW-DF2": -4.4, "r²SCAN+rVV10 with spin–orbit coupling": -4.6}, "above_the_valence_band_eV": {"HSE06": 0.76, "screened hybrid": 1.02, "r²SCAN+rVV10": 0.38, "rev-vdW-DF2": 0.39, "r²SCAN+rVV10 with spin–orbit coupling": 0.37}, "below_the_conduction_band_eV": {"HSE06": 1.47, "screened hybrid": 2.06, "r²SCAN+rVV10": 1.49, "rev-vdW-DF2": 1.12, "r²SCAN+rVV10 with spin–orbit coupling": 1.42}}, {"transition": "(0/-1)", "from_the_vacuum_eV": {"HSE06": -4.25, "screened hybrid": -4.28, "r²SCAN+rVV10": -4.22, "rev-vdW-DF2": -4.23, "r²SCAN+rVV10 with spin–orbit coupling": -4.22}, "above_the_valence_band_eV": {"HSE06": 0.96, "screened hybrid": 1.39, "r²SCAN+rVV10": 0.73, "rev-vdW-DF2": 0.56, "r²SCAN+rVV10 with spin–orbit coupling": 0.74}, "below_the_conduction_band_eV": {"HSE06": 1.27, "screened hybrid": 1.69, "r²SCAN+rVV10": 1.14, "rev-vdW-DF2": 0.95, "r²SCAN+rVV10 with spin–orbit coupling": 1.05}}], "agreement_of_the_methods": "HSE06, r²SCAN+rVV10 and rev-vdW-DF2 agree on the sign of the formation energy from the elements, and span 0.08 eV, or 4% of the largest. HSE06, screened hybrid, r²SCAN+rVV10 and rev-vdW-DF2 agree on its charge at mid-gap. From the vacuum, the 4 functionals' (+2/+1) levels span 0.19 eV, or 9% of HSE06's gap. From the vacuum, the 4 functionals' (+1/0) levels span 0.25 eV, or 11% of HSE06's gap. From the vacuum, the 4 functionals' (0/-1) levels span 0.06 eV, or 3% of HSE06's gap.", "states": [{"charge": 2, "method": "HSE06", "net_spin_μB": 1, "structure": "One Sb lies 0.87 Å outwards and 0.24 Å sideways from a site of S, with 3 Sn at 2.83, 2.96 and 3.13 Å. Of the host's atoms, these have drawn together: S–Sn from 3.37 to 2.49 Å and S–Sn from 3.37 to 2.78 Å. Of the host's atoms, these have drawn apart: S–Sn from 2.66 to 3.71 Å. The sheet bends by 0.4 Å across the cell.", "largest_moments_μB": ["Sb 0.28", "Sn 0.27", "S 0.08", "Sn 0.06"], "Bader_charges_e": ["Sb -0.20"], "one_electron_levels_in_the_gap_eV": {"HSE06": ["0.32: up, filled, 43% on Sn, 37% on S, 20% on Sb", "1.76: up, empty, 46% on Sn, 36% on S, 18% on Sb", "1.09: down, empty, 46% on Sn, 31% on S, 23% on Sb", "1.81: down, empty, 47% on Sn, 36% on S, 17% on Sb"], "r²SCAN+rVV10 with spin–orbit coupling": ["0.26: filled", "0.74: empty", "1.19: empty", "1.25: empty"]}, "charge_correction_eV": 1.99, "nearest_atoms": ["Sb 0.00 0.00 1.69", "Sn 0.13 -0.67 -1.37", "Sn -2.01 1.68 0.63", "Sn 2.25 1.79 0.98", "Sn 2.09 -2.89 1.34", "Sn -1.87 -2.89 1.29", "S 2.10 -2.41 -1.16", "S -1.88 -2.41 -1.23", "S 4.06 -0.03 0.91", "S -3.86 0.00 0.80"], "next_states_found": [{"higher_by_eV": {"HSE06": 0.1}, "net_spin_μB": 1, "structure": "One Sb lies 0.92 Å outwards and 0.46 Å sideways from a site of S, with 4 Sn at 2.86, 3.08, 3.16 and 3.22 Å. From it, that site's other neighbours are 1 Sn at 3.45 Å. Of the host's atoms, these have drawn together: S–Sn from 3.37 to 2.80 Å. The sheet bends by 0.3 Å across the cell."}]}, {"charge": 1, "method": "HSE06", "net_spin_μB": 0, "structure": "One Sb lies 0.77 Å outwards and 0.12 Å sideways from a site of S, with 3 Sn at 2.81, 2.97 and 3.03 Å. Of the host's atoms, these have drawn together: S–Sn from 3.37 to 2.50 Å and S–Sn from 3.37 to 2.76 Å. Of the host's atoms, these have drawn apart: S–Sn from 2.66 to 3.82 Å. The sheet bends by 0.2 Å across the cell.", "Bader_charges_e": ["Sb -0.39"], "one_electron_levels_in_the_gap_eV": {"HSE06": ["0.06: filled, 49% on S, 38% on Sn, 13% on Sb", "0.31: filled, 44% on Sn, 33% on S, 23% on Sb", "1.82: empty, 48% on Sn, 36% on S, 16% on Sb"], "r²SCAN+rVV10 with spin–orbit coupling": ["0.25 (×2): filled", "1.24 (×2): empty"]}, "charge_correction_eV": 0.48, "nearest_atoms": ["Sb 0.00 0.00 1.78", "Sn 0.11 -0.55 -1.20", "Sn -2.00 1.71 0.80", "Sn 2.29 1.88 1.52", "Sn 2.07 -2.77 1.44", "Sn -1.94 -2.79 1.45", "S 2.08 -2.30 -1.05", "S -1.94 -2.31 -1.08", "S 2.17 2.18 -1.07", "S -1.82 2.14 -1.61"], "next_states_found": [{"higher_by_eV": {"HSE06": 0.07}, "net_spin_μB": 0, "structure": "One Sb lies 0.83 Å outwards and 0.47 Å sideways from a site of S, with 4 Sn at 2.84, 2.96, 3.07 and 3.32 Å. From it, that site's other neighbours are 1 Sn at 3.35 Å. The sheet bends by 0.2 Å across the cell."}, {"higher_by_eV": {"HSE06": 0.22}, "net_spin_μB": 0, "structure": "One Sb lies 0.18 Å sideways from a site of S, with 4 Sn at 2.92 (×2), 2.94 and 3.05 Å. The sheet bends by 0.4 Å across the cell."}]}, {"charge": 0, "method": "HSE06", "net_spin_μB": 1, "structure": "One Sb lies 0.21 Å outwards and 0.07 Å sideways from a site of S, with 5 Sn at 2.89, 2.93 (×2) and 3.27 (×2) Å. The sheet bends by 0.2 Å across the cell.", "largest_moments_μB": ["Sb 0.41", "Sn 0.09", "Sn 0.09", "Sn 0.08"], "Bader_charges_e": ["Sb -0.50"], "one_electron_levels_in_the_gap_eV": {"HSE06": ["0.06: up, filled, 48% on S, 40% on Sn, 12% on Sb", "0.33: up, filled, 38% on S, 37% on Sn, 24% on Sb", "0.10: down, filled, 47% on Sn, 29% on S, 24% on Sb", "0.14: down, filled, 43% on Sn, 42% on S, 16% on Sb", "1.10: down, empty, 40% on Sn, 34% on Sb, 26% on S"], "r²SCAN+rVV10 with spin–orbit coupling": ["0.08: filled", "0.11: filled", "0.27: filled", "0.71: empty"]}, "nearest_atoms": ["Sb 0.00 0.00 1.37", "Sn 0.00 -0.50 -1.48", "Sn 2.25 1.83 1.79", "Sn -2.25 1.83 1.78", "Sn -1.95 -2.62 1.33", "Sn 1.96 -2.62 1.34", "S 2.00 2.27 -0.74", "S -2.00 2.27 -0.75", "S 2.02 -2.18 -1.16", "S -2.02 -2.18 -1.17"], "next_states_found": [{"higher_by_eV": {"HSE06": 0.01}, "net_spin_μB": 1, "structure": "One Sb lies 0.79 Å outwards and 0.21 Å sideways from a site of S, with 5 Sn at 2.95 (×2), 2.99, 3.17 and 3.33 Å."}]}, {"charge": -1, "method": "HSE06", "net_spin_μB": 0, "structure": "One Sb lies 0.63 Å outwards and 0.24 Å sideways from a site of S, with 5 Sn at 2.90, 2.92 (×2) and 3.22 (×2) Å. The sheet bends by 0.3 Å across the cell.", "Bader_charges_e": ["Sb -0.73"], "one_electron_levels_in_the_gap_eV": {"HSE06": ["0.22: filled, 48% on Sn, 27% on S, 25% on Sb", "0.30: filled, 39% on Sn, 33% on S, 28% on Sb", "0.44: filled, 43% on Sn, 33% on S, 24% on Sb"], "r²SCAN+rVV10 with spin–orbit coupling": ["0.04 (×2): filled", "0.24 (×2): filled", "0.38 (×2): filled"]}, "charge_correction_eV": 0.53, "nearest_atoms": ["Sb 0.00 0.00 1.97", "Sn 0.00 -0.25 -0.92", "Sn 2.17 1.96 1.84", "Sn -2.17 1.96 1.84", "Sn -1.98 -2.52 1.65", "Sn 1.99 -2.52 1.65", "S 2.01 2.40 -0.71", "S -2.01 2.40 -0.71", "S 2.03 -2.05 -0.86", "S -2.03 -2.05 -0.86"]}], "lowest_neutral_shapes_of_the_search": [{"method": "r²SCAN+rVV10, roughly, in the small cell", "above_the_lowest_eV": 0.0, "net_spin_μB": 1, "structure": "One Sb lies 0.21 Å outwards from a site of S, with 5 Sn at 2.89, 2.92 (×2) and 3.21 (×2) Å. The sheet bends by 0.1 Å across the cell."}, {"method": "r²SCAN+rVV10, roughly, in the small cell", "above_the_lowest_eV": 0.02, "net_spin_μB": 1, "structure": "One Sb lies 0.81 Å outwards and 0.19 Å sideways from a site of S, with 5 Sn at 2.95 (×2), 3.01, 3.12 and 3.25 Å."}, {"method": "r²SCAN+rVV10, roughly, in the small cell", "above_the_lowest_eV": 1.03, "net_spin_μB": 1, "structure": "One Sn lies 0.36 Å from the sheet's middle plane, with 2 S at 2.48 and 2.59 Å, 1 Sb at 2.75 Å and 1 Sn at 2.93 Å. One Sb lies 1.62 Å outwards and 0.07 Å sideways from a site of S, with 3 Sn at 2.75, 2.95 and 3.33 Å. From it, that site's other neighbours are 1 Sn at 4.69 Å. A site of Sn is empty, and around it S–S is 3.72 Å, against 3.62 Å in the perfect sheet. Those two sites are 2.67 Å apart. The sheet bends by 0.2 Å across the cell."}], "run_times": ["r²SCAN+rVV10 single point in our DFT code (48 atoms): 20 s on 4 vCPUs (AMD EPYC).", "r²SCAN+rVV10 rough relaxations of the search, up to eight in turn, in our DFT code, 21 runs (48 atoms): 71 to 3,070 s each on 4 vCPUs (AMD EPYC 9755).", "relaxations with a learned potential, and not DFT (48 atoms): 6 s on one shared H100.", "r²SCAN+rVV10 single point in our DFT code, 6 runs (100 atoms): 27 to 215 s each on 16 vCPUs (AMD EPYC, AMD EPYC 9755).", "r²SCAN+rVV10 relaxation in our DFT code, 16 runs (100 atoms): 132 to 420 s each on 16 vCPUs (AMD EPYC 9755, Intel Xeon 6975P-C).", "HSE06 single point in our DFT code (100 atoms): 14 s on one H100.", "HSE06 relaxation in our DFT code, 14 runs (100 atoms): 12 to 47 s each on one H100.", "HSE06 search for a lower electronic state in our DFT code, 6 runs (100 atoms): 28 to 43 s each on one H100.", "r²SCAN+rVV10 search for a lower electronic state in our DFT code, 6 runs (100 atoms): 184 to 345 s each on 16 vCPUs (AMD EPYC 9755).", "screened hybrid single point in our DFT code (100 atoms): 29 s on one H100.", "screened hybrid single point with a search for a lower electronic state in our DFT code, 4 runs (100 atoms): 50 to 89 s each on one H100.", "rev-vdW-DF2 single point in our DFT code (100 atoms): 29 s on 16 vCPUs (AMD EPYC).", "rev-vdW-DF2 relaxation with a search for a lower electronic state in our DFT code, 4 runs (100 atoms): 139 to 410 s each on 16 vCPUs (AMD EPYC 9755).", "r²SCAN+rVV10 spin–orbit single point in our DFT code (100 atoms): 15 s on one H200.", "r²SCAN+rVV10 spin–orbit single point with a search for a lower electronic state in our DFT code, 4 runs (100 atoms): 14 to 46 s each on one H100."]}